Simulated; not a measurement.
{"fragment": "Hf(NH2)(HF)", "formula": "HfH3NF", "face": "HfN(100)", "about": "Part of a network of reactions for the thermal atomic layer deposition of HfN on itself. The slab was cut from the crystal at rev-vdW-DF2's lattice (a = 4.529 Å), and is 6.9 Å thick, with its lowest 50% of atoms held and Hf and N outermost. In rev-vdW-DF2 it had the lowest surface energy of 6 endings with the film's own formula, of 6 low-index faces that aren't polar, each in its smallest cell. In rev-vdW-DF2's tests of this slab with Cl, CO and an adatom, a finer k-mesh than the energies' moved an energy of adsorption by up to 0.02 eV (1.1%), a wider cell (where the site was the same) by 0.01 eV (0.6%), and more held layers by 0.07 eV (3.0%), where the percentages are of those energies' mean size. Its low work function can bring the program's warning of density in the vacuum, but 7.5 Å more vacuum moved the energies of NH₃, NH₂ and Br by at most 0.001 eV (0.1% of their binding). Vibrations are taken on a rigid slab, so by the reduced mass the stretch of a bond to one of its N, other than H's, can be a quarter or more too low.", "method": "Plane-wave PAW DFT. rev-vdW-DF2 made the structures and vibrations, from starts that learned potentials proposed, and r²SCAN+rVV10, optB88-vdW and RPBE are single points on those structures. optB88-vdW is close kin to rev-vdW-DF2, so their agreement shows little, and RPBE has no dispersion, so it binds large fragments too weakly. A star marks what is adsorbed. Each fragment is alone in its cell on a clean face, where a film that grows is crowded and rough. Energies are electronic, with no zero-point energy unless they say so. The slab is Hf40N40, with its lowest 40 atoms held, in a cell of 1.03 nm² by 22.5 Å, with a dipole correction. Its k-mesh is 2×2 shifted for structures and 3×3 for energies, which are extrapolated from a Gaussian smearing of 0.2 eV. Each energy had a search for lower electronic states. rev-vdW-DF2's also tested for a magnet, and the other methods have spin only where it found one. Free molecules and solids were relaxed in rev-vdW-DF2 too, in cells and meshes of their own, and each method has one cutoff for them and the slab. Atoms count as bonded within 1.22 times the sum of their covalent radii plus 0.1 Å, and hollows of different stacking aren't told apart. Wavenumbers are with the slab held still, so by the reduced mass the stretch of a bond to one of its atoms is too low, by up to about half where that atom is much the lighter.", "search": "The learned potential PET-MAD relaxed 112 starts, which were made by docking it at random sites. Another learned potential relaxed 144 more starts. DFT relaxed 3 of the proposed structures.", "known_errors": ["Against 9 binding energies of H, O and small molecules on Ru, Rh and Ir, derived from measurements, the mean absolute error was 0.33 eV (29% of the mean size) in rev-vdW-DF2, 0.49 (43%) in r²SCAN+rVV10, 0.33 (29%) in optB88-vdW and 0.29 (25%) in RPBE. In rev-vdW-DF2, all of them were too strong. RPBE's error is mostly that of NH₃ and two alkanes, which it binds too weakly or not at all. In rev-vdW-DF2, 7 differences between them of over 0.2 eV (0.61 on average) were 25% off, and 100% had the right sign. So rev-vdW-DF2 missed our pass mark (0.2 eV and 25%, with differences under 50% off and 85% right in sign). Trends between faces are barely tested. No measured case had a halogen, a precursor or a large ligand, or was on Mo or a compound.", "In all 26 whole reactions that were checked against tabulated enthalpies (of metal halides, carbonyls and RuO₄), all four methods put the way from the gaseous precursor to the film too far uphill, by a mean 1.6 to 1.9 eV a molecule (47% to 57% of the mean size). Their spread doesn't show this error, and how it's shared among the steps is unknown.", "A random 75 early fragments were searched again, about three times as hard and from another seed. In rev-vdW-DF2 that found a state over 0.1 eV lower (3% of a mean formation energy) in 6 of them, by at most 0.8 eV. The larger ones among them had had about 50 to 65 starts on PET-MAD, where later ones have 112."], "first_starts_that_became_something_else_on_PET-MAD": {"Hf(NH2)F* + H*": 56, "HfH(NH2)F*": 34, "Hf(NH3)F*": 15, "Hf(NH2)* + F* + H*": 4, "others": 3}, "outcome": "No minimum was found in which it stays whole. In rev-vdW-DF2 the lowest of its starts relaxed to HfH(NH2)F*.", "run_times": ["a search for a fragment's poses with the learned potential PET-MAD (86 atoms): 301 s on 16 vCPUs (Intel Xeon).", "relaxations with a learned potential, and not DFT (86 atoms): 25 s on one shared H100.", "rev-vdW-DF2 relaxation of a slab, 4 runs (80 to 86 atoms): 41 to 1,878 s each on 16 vCPUs (AMD EPYC, Intel Xeon).", "rev-vdW-DF2 single point on a slab, with a search for lower electronic states, 2 runs (80 atoms): 29 to 457 s each on 16 vCPUs (AMD EPYC).", "r²SCAN+rVV10 single point on a slab, with a search for lower electronic states (80 atoms): 399 s on 16 vCPUs (Intel Xeon).", "optB88-vdW single point on a slab, with a search for lower electronic states (80 atoms): 164 s on 16 vCPUs (Intel Xeon).", "RPBE single point on a slab, with a search for lower electronic states (80 atoms): 51 s on 16 vCPUs (AMD EPYC)."]}